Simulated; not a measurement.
{"formula": "Sr6Ca7", "space_group": "R-3m", "property": "magnetic ground state among collinear orders", "method": {"name": "r²SCAN", "program": "dft", "known_error": "On metals with no moment on V to Ni or in an f shell in our tests, it told rightly whether a magnet has a net moment or is an antiferromagnet in 4 of 7, gave moments to 7 of 18 that have no magnetic order, and made weak magnets' moments several times too large. Its competing phases and elements may have used any of our builds. Put on one zero, their energies agreed within 0.13 meV per atom in nine of ten, but about one magnetic run in fifty ended in another state."}, "notes": ["The moments are spins alone, and a site's is that within a sphere whose radius is about 0.4 of its atom's shortest bond.", "A label such as Sr1 counts that element's sites, in the structure's order.", "The polarisation is averaged over about 0.1 eV."], "caution": "Some of these results are doubtful; see the notes after them.", "values": {"magnetic_order": "ferromagnetic", "kind_of_order_is_decided_in_this_method": false, "net_moment_μB_per_formula_unit": 0.57, "magnetisation_T": 0.01, "site_moments_μB": {"Sr1": [0.07, 0.01], "Sr2": [0.04, -0.04], "Sr3": [0.1, 0.0]}, "spin_polarisation_at_fermi_level_percent": 14, "list_of_orders_from_another_structure_or_filling": [{"order": "parallel spins with another filling of the orbitals", "energy_meV_per_magnetic_atom": -31}, {"order": "weak moments", "energy_meV_per_magnetic_atom": -26}, {"order": "parallel spins", "energy_meV_per_magnetic_atom": 0}, {"order": "no moments", "energy_meV_per_magnetic_atom": 149}]}, "structure": {"cell": {"a": 7.51, "c": 40.378}, "sites": [["Sr", "6c", 0, 0, 0.1676], ["Sr", "6c", 0, 0, 0.3498], ["Sr", "6c", 0, 0, 0.452], ["Ca", "3a", 0, 0, 0], ["Ca", "18h", 0.1662, 0.8338, 0.7431]], "relaxed_in": "r²SCAN", "starting_structure": "a calculated one from the Alexandria database"}, "ground_state": {"method": "r²SCAN", "program": "dft", "energy_above_hull_meV_per_atom": 7}, "notes_on_the_results": {"notes": ["By their coarse meshes of k-points, the list's energies can be several meV off.", "The runs in the list of orders had another structure, spin state or filling of the orbitals than the ground state, so their energies don't measure the coupling of its spins.", "The magnetic order is undecided, since no other order was obtained on this structure. The values are for the one that reached it. DFT often gives a metal weak moments that the real one lacks, so this one's may not be real.", "This is the lowest state found from seven collinear starts. The list's distances and energies, per magnetic atom, are from rougher runs with fewer k-points, on the structure to which parallel spins first relaxed. The lowest of them is this state. The atoms that count as magnetic here are 1/3 of the Sr.", "Parallel spins gain 43 meV per magnetic atom by a distortion that changes the crystal's symmetry, to which an opposed start led. No other order was obtained there, so none is compared with it.", "A distortion to a lower symmetry shifts atoms by up to 0.03 Å, which is averaged out in the structure that is given."]}}